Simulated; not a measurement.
{"formula": "Sr8Mg", "space_group": "I4/mmm", "property": "orbital make-up of the electronic states", "method": {"name": "r²SCAN, with Löwdin's projections of the states", "program": "our DFT code", "known_error": "In our tests on 61 crystals, our DFT code and VASP agreed within 0.05 eV on a centre and 1 point on a share nine times in ten, but another choice of orbitals often changes a share by 10 to 60% of itself, and typically moves a centre by 0.1 eV, or by 0.3 for an early metal's d and 0.7 for a metal's p."}, "notes": ["Our DFT code projects the states on free atoms' orbitals, made orthogonal by Löwdin's method, and our own script averages over energy, so counts and shares are approximate.", "Densities of states are of both spins, and are converged to about 5%, except beside narrow peaks and in dips. Those at the Fermi level are averaged over about 0.1 eV, so beside a steep edge they take in its tail.", "The rest of the states lies in shells that aren't named, such as most elements' outer s, or in no orbital, as between the atoms. Most metals' empty p shells aren't projected on, so their neighbours' counts and shares take in part of that weight.", "The empty d shell of Sr is projected on for the shares, and not for the counts.", "The d shell of Sr is wide enough to take in part of the neighbours' states, so its weight at the Fermi level can be too high."], "values": {"states_at_the_fermi_level_per_eV_per_atom": 1.1, "mean_states_per_eV_per_atom_in_ranges_from_the_fermi_level": {"−1.5 to 0 eV": 0.82, "−0.3 to 0 eV": 1.15, "0 to 0.3 eV": 1.09, "0 to 1.5 eV": 1.49}, "shares_at_the_fermi_level_percent": {"Sr 4d": 73, "the rest": 27}, "states_at_the_fermi_level_per_eV_per_atom_of_its_element": {"Sr 4d": 0.9}}, "structure": {"cell": {"a": 12.746, "c": 5.693}, "sites": [["Sr", "8h", 0.3422, 0.3422, 0], ["Sr", "8i", 0.3276, 0, 0], ["Mg", "2a", 0, 0, 0]], "relaxed_in": "r²SCAN", "starting_structure": "a calculated one from the Alexandria database"}, "ground_state": {"method": "r²SCAN", "program": "our DFT code", "energy_above_hull_meV_per_atom": 53, "magnetic_order": "none"}, "notes_on_the_results": {"notes": ["This analysis names no shell of its elements.", "Within 1.5 eV of the Fermi level the density of states, per eV and atom and averaged over about 0.1 eV, is highest (2.19) at +1.00 eV. It stays above half of that from +0.18 to +1.33 eV. Within 1.5 eV of the Fermi level it is lowest (0.54) at the lower end of that range."]}, "run_times": {"this_property": ["Our DFT code, r²SCAN single point with density of states (9 atoms, 7×7×7 k-mesh, 13×13×13 k-mesh for the density of states): 39 s on 16 vCPUs (AMD EPYC)."]}}